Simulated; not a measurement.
{"formula": "HgSnS", "space_group": "P3m1", "property": "Seebeck coefficient against doping and temperature", "of": {"carriers": "electrons"}, "method": {"name": "Boltzmann equation at a constant relaxation time, on HSE06's bands with spin–orbit coupling, as our own script fitted them to its levels and r²SCAN's", "program": "The DFT code and BoltzTraP2 26.3.1", "known_error": "In our tests on 16 doped crystals with gaps under 1 eV in r²SCAN, it missed 66 measured coefficients by 20 μV/K in the median, and nine in ten by under 70."}, "notes": ["BoltzTraP2 interpolated the bands from 605 k-points that symmetry leaves distinct, and misses further points near the edges by about 1 meV.", "The undoped values hang on the gap, and the coefficient above all on the assumption that electrons and holes have the same relaxation time. At 300 K they hold only for a perfect crystal, since a real one's defects can outnumber so few carriers. At 300 K the coefficient can be tens of μV/K off, since the sums count no state over 18 kT from the Fermi level.", "Each mass is that of one parabolic band with as many electrons and the same conductivity or Seebeck coefficient. Those are of the electrons alone, and count the undoped crystal's own among them.", "The values without an axis are for grains of all orientations side by side.", "While one sign of carrier conducts, the coefficient depends on how the relaxation time changes with energy, and not on its length. The second set of values has scattering in proportion to the density of states, which in doped crystals missed measurements by more, nearly always falling short, and sometimes had the wrong sign.", "Doping only moves the Fermi level in the static crystal's bands, which is crude at 10²¹ per cm³. Phonon drag and polarons are left out, and whether the crystal can be so doped or so heated isn't calculated."], "caution": "The crystal's structure or ground state is in some doubt; see the notes after the results.", "structure": {"cell": {"a": 3.705, "c": 7.263}, "sites": [["Hg", "1a", 0, 0, 0], ["Sn", "1b", "1/3", "2/3", 0.4065], ["S", "1c", "2/3", "1/3", 0.6091]], "relaxed_in": "r²SCAN+rVV10", "starting_structure": "a calculated one from the Alexandria database"}, "values": {"net_doping_per_cm3": [1e+18, 1e+19, 1e+20, 1e+21], "seebeck_coefficient_microvolt_per_K": {"300 K": [-461, -267, -102, -33], "600 K": [-515, -359, -176, -65], "900 K": [-165, -369, -231, -94]}, "seebeck_coefficient_with_scattering_by_density_of_states_microvolt_per_K": {"300 K": [-410, -219, -67, -12], "600 K": [-476, -301, -121, -22], "900 K": [-222, -320, -163, -38]}, "seebeck_coefficient_by_axis_microvolt_per_K": {"a": {"300 K": [-461, -267, -102, -31], "600 K": [-546, -358, -175, -62], "900 K": [-430, -404, -229, -90]}, "c": {"300 K": [-461, -267, -103, -36], "600 K": [-449, -360, -178, -71], "900 K": [101, -300, -235, -102]}}, "conductivity_over_relaxation_time_1e18_per_ohm_m_s": {"300 K": [0.11, 1.1, 11, 84], "600 K": [0.11, 1.1, 10, 82], "900 K": [0.48, 1.1, 9.7, 80]}, "conductivity_over_relaxation_time_by_axis_1e18_per_ohm_m_s": {"a": {"300 K": [0.12, 1.2, 11, 85], "600 K": [0.11, 1.1, 11, 83], "900 K": [0.36, 1.1, 9.9, 80]}, "c": {"300 K": [0.1, 1.0, 10, 82], "600 K": [0.11, 0.99, 9.6, 82], "900 K": [0.71, 1.1, 9.2, 81]}}, "undoped_seebeck_coefficient_microvolt_per_K": {"300 K": -154, "600 K": -106, "900 K": -88}, "undoped_seebeck_coefficient_with_scattering_by_density_of_states_microvolt_per_K": {"300 K": -587, "600 K": -275, "900 K": -167}, "undoped_seebeck_coefficient_by_axis_microvolt_per_K": {"a": {"300 K": -1028, "600 K": -566, "900 K": -412}, "c": {"300 K": 492, "600 K": 260, "900 K": 179}}, "undoped_conductivity_over_relaxation_time_1e18_per_ohm_m_s": {"300 K": 3.9e-05, "600 K": 0.037, "900 K": 0.46}, "undoped_conductivity_over_relaxation_time_by_axis_1e18_per_ohm_m_s": {"a": {"300 K": 2.5e-05, "600 K": 0.025, "900 K": 0.31}, "c": {"300 K": 6.7e-05, "600 K": 0.062, "900 K": 0.75}}, "undoped_carriers_of_each_sign_per_cm3": {"300 K": 200000000000000.0, "600 K": 2e+17, "900 K": 2.7e+18}, "fermi_level_above_the_conduction_band_bottom_eV": {"300 K": [-0.07, -0.01, 0.09, 0.37], "600 K": [-0.2, -0.08, 0.07, 0.36], "900 K": [-0.27, -0.17, 0.02, 0.34]}, "conductivity_mass_in_electron_masses": {"300 K": [0.25, 0.25, 0.26, 0.34], "600 K": [0.27, 0.27, 0.27, 0.34], "900 K": [0.28, 0.28, 0.29, 0.35]}, "seebeck_mass_in_electron_masses": {"300 K": [0.78, 0.78, 0.79, 1.1], "600 K": [0.81, 0.81, 0.84, 1.1], "900 K": [0.87, 0.88, 0.9, 1.1]}, "highest_power_factor_over_relaxation_time_1e10_W_per_m_K2_s": {"300 K": 12, "600 K": 36, "900 K": 71}, "doping_at_that_power_factor_per_cm3": {"300 K": 6e+19, "600 K": 6e+20, "900 K": 8e+20}, "seebeck_coefficient_at_that_power_factor_microvolt_per_K": {"300 K": -134, "600 K": -84, "900 K": -106}, "with_a_coefficient_of_at_least_100_microvolt_per_K": {"highest_power_factor_over_relaxation_time_1e10_W_per_m_K2_s": {"600 K": 35}, "doping_at_that_power_factor_per_cm3": {"600 K": 4e+20}, "seebeck_coefficient_at_that_power_factor_microvolt_per_K": {"600 K": -101}}, "gap_of_these_bands_eV": 0.62}, "ground_state": {"method": "r²SCAN+rVV10", "program": "dft", "energy_above_hull_meV_per_atom": 133, "magnetic_order": "none"}, "notes_on_the_results": {"notes": ["The bands are r²SCAN's, corrected by a fit to HSE06's own levels at 65 k-points. Near the edges the fit misses a point that is left out of it by about 1 meV, on average.", "The bands have a gap of 0.62 eV, against a gap of 0.44 eV in r²SCAN with spin–orbit coupling.", "Within 0.3 eV of their bottom, the conduction bands have minima at M (3 valleys). Valleys with a barrier of under 15 meV between them count as one.", "The undoped crystal's own electrons and holes change the coefficient by 10 μV/K or more up to 10¹⁸ per cm³ at 600 K and up to 10¹⁹ at 900 K, and the second set's often at heavier doping and lower temperature too. Those values hang on the gap, and on giving electrons and holes the same relaxation time.", "The highest power factor is sought among the dopings of 10¹⁷ to 10²¹ per cm³ that give the coefficient the carriers' own sign, and leave the Fermi level within 0.5 eV of the gap. At 600 K its coefficient is under 100 μV/K in size, so the carriers' own conduction of heat would leave a poor thermoelectric.", "The remaining notes are on the crystal's structure and ground state.", "Another structure of this formula, one from Alexandria in space group P2_1/m, lies 41 meV per atom below the crystal.", "In r²SCAN+rVV10, a gap as narrow as this crystal's is often half the real one, or less."]}, "run_times": {"this_property": ["r²SCAN single point, 2 runs (3 atoms): 5 s (144 k-points) and 9 s (500 k-points) on 4 vCPUs (AMD EPYC).", "r²SCAN single point with band energies, 3 runs (3 atoms, 375 k-points): from 6 s (bands at 15 k-points) to 14 s (bands at 208 k-points) on 4 vCPUs (AMD EPYC), summing to 28 s.", "r²SCAN+SOC single point with band energies, 4 runs (3 atoms, 243 k-points): from 8 s (bands at 17 k-points) to 24 s (bands at 58 k-points) on 4 vCPUs, summing to 61 s.", "r²SCAN+SOC single point with band energies, 3 runs (3 atoms, 243 k-points): from 10 s (bands at 126 k-points) to 13 s (bands at 180 k-points) on 16 vCPUs (AMD EPYC), summing to 35 s.", "Gaussian-process model of a hybrid's correction to the bands, 3 runs: 1 to 2 s each on 4 vCPUs (AMD EPYC), summing to 4 s.", "HSE06+SOC single point with band energies, 2 runs (3 atoms, 108 k-points, light settings): 51 s (bands at 20 k-points) and 52 s (bands at 28 k-points) on 16 vCPUs (AMD EPYC).", "BoltzTraP2, band interpolation and Boltzmann transport (3 atoms, 4 bands, 605 irreducible k-points): 41 s on 4 vCPUs (AMD EPYC).", "BoltzTraP2, band interpolation and search for valleys (3 atoms, 4 bands, 605 irreducible k-points): 40 s on 4 vCPUs (AMD EPYC).", "Together these used 49 vCPU-minutes."]}}